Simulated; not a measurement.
{"formula": "Fe5Pd5Pt2", "space_group": "C2/m", "property": "electric field gradients and quadrupole couplings", "method": {"name": "r²SCAN", "program": "our DFT code", "known_error": "These runs use our DFT code's usual PAW data, as the ground state did."}, "notes": ["The gradients are for atoms at rest. Vzz is the tensor's principal value of largest size. A coupling is the size of eQVzz/h, for the isotope's tabulated quadrupole moment Q (Stone, IAEA, INDC(NDS)-0833, 2021). A site's number counts its element's sites in the structure's order.", "Spin–orbit coupling is left out, which can move the gradients at and beside Pt. In our tests it moved some heavy elements' by next to nothing, and Bi's in Bi₂Se₃ by over half.", "We haven't compared a gradient at Pt with measurement, so the known error doesn't cover it.", "The gradients are those of the magnetic state, whose order, uneven filling of the orbitals or slight distortion can give a site a gradient or an asymmetry that the structure's symmetry forbids. Where it makes a site's atoms differ, the largest is given. An NQR line leaves out the hyperfine field of that order, which would split it.", "The remaining notes are on the crystal's structure and ground state.", "r²SCAN puts the magnetic metals Cr, Fe and Co too low in energy beside many of their compounds, so one that has been made can seem unstable, most of all where that element is among its competing phases.", "r²SCAN can give a metal moments that are too large, or that the real one lacks, and can choose the wrong order."], "caution": "Some of these results are doubtful; see the notes after them.", "structure": {"cell": {"a": 12.401, "b": 4.4, "c": 7.26, "beta": 121.1}, "sites": [["Fe", "2a", 0, 0, 0], ["Fe", "4i", 0.0776, 0, 0.3876], ["Fe", "4i", 0.2389, 0, 0.2108], ["Pd", "2d", 0, 0.5, 0.5], ["Pd", "4i", 0.3207, 0, 0.6309], ["Pd", "4i", 0.4157, 0, 0.0701], ["Pt", "4i", 0.1581, 0, 0.7935]], "relaxed_in": "r²SCAN", "starting_structure": "a calculated one from the Alexandria database"}, "values": {"sites": {"Fe1": {"Vzz_1e21_V_per_m2": 3.81, "asymmetry": 0.77}, "Fe2": {"Vzz_1e21_V_per_m2": -3.43, "asymmetry": 0.95}, "Fe3": {"Vzz_1e21_V_per_m2": 2.44, "asymmetry": 0.26}, "Pd1": {"Vzz_1e21_V_per_m2": -3.87, "asymmetry": 0.12, "isotope": "105Pd", "quadrupole_coupling_size_MHz": 61.8, "highest_NQR_line_MHz": 18.5}, "Pd2": {"Vzz_1e21_V_per_m2": -1.22, "asymmetry": 0.38, "isotope": "105Pd", "quadrupole_coupling_size_MHz": 19.4, "highest_NQR_line_MHz": 5.68}, "Pd3": {"Vzz_1e21_V_per_m2": 1.99, "asymmetry": 0.35, "isotope": "105Pd", "quadrupole_coupling_size_MHz": 31.8, "highest_NQR_line_MHz": 9.33}, "Pt": {"Vzz_1e21_V_per_m2": 7.57, "asymmetry": 0.77, "Vzz_axis": "towards a neighbouring Fe"}}}, "ground_state": {"method": "r²SCAN", "program": "our DFT code", "energy_above_hull_meV_per_atom": 64, "magnetic_order": "ferromagnetic"}, "notes_on_the_results": {"notes": ["By Löwdin's projections in our DFT code, Pt's d orbitals hold 9.11 electrons, and dxy + dx²−y² − (dxz + dyz)/2 − dz² is −0.02, with z along the axis of Vzz. These counts move charge from anions to cations, so they compare only between sites with like neighbours, and to about 0.03 electron. A positive imbalance makes Vzz more positive, but uneven p orbitals, which aren't counted, often outweigh it.", "The gradient at Pd1, Pd2, Pd3 and Pt is what is left of large parts that cancel. In our repeats of gradients over 0.3 × 10²¹ V/m² that passed our other checks, our DFT code's and VASP's sizes differed by over a quarter at 3 of 36 sites of Pd.", "At Fe1, Fe2, Fe3, Pd1, Pd2 and Pd3, a coarser mesh of k-points may change the gradient by up to a quarter, or by 0.04 × 10²¹ V/m² where it is small.", "Where the asymmetry is near 1, Vzz's sign and axis say little."]}, "run_times": {"this_property": ["Our DFT code, r²SCAN single point with electric field gradients (12 atoms, 1,152 k-points, spin-polarised): 78 s on 16 vCPUs (Intel Xeon).", "Our DFT code, r²SCAN single point with electric field gradients on a coarser k-mesh as a check (12 atoms, 576 k-points, spin-polarised): 57 s on 16 vCPUs (Intel Xeon).", "Our DFT code, r²SCAN single point (12 atoms, 576 k-points, spin-polarised): 1.9 min on 16 vCPUs (Intel Xeon).", "Together these used 67 vCPU-minutes."]}}